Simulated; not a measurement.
{"formula": "Sc2Mg2Rh3", "space_group": "R-3m", "property": "relaxed structure and formation energy", "method": {"name": "r²SCAN", "program": "dft", "known_error": "On alloys and other crystals with few anions or none in our tests, it missed measured formation enthalpies by 0.05 eV per atom and volumes by 1.5% on average. Its competing phases and elements may have used any of our builds. Put on one zero, their energies agreed within 0.13 meV per atom in nine of ten, but about one magnetic run in fifty ended in another state."}, "notes": ["A learned potential took the relaxation's first steps, and DFT finished it. No distortion of lower symmetry was looked for, except any that an order of spins or orbitals brings, so the crystal may be unstable against one.", "The hull is built from a list of measured and predicted phases of these elements, in the same method. Most of those were relaxed by a learned potential and then loosely by DFT, which in a few left the potential's cell as it was.", "In our tests the cohesive energies of 22 transition metals missed by 0.4 eV per atom on average, and a compound carries its elements' errors in proportion.", "The states at the Fermi level are averaged over about 0.1 eV.", "A label such as Rh1 counts that element's sites, in the structure's order.", "The formation energy is relative to hcp Sc (ferromagnetic in r²SCAN, unlike the real metal; the moments lower that metal by about 40 meV per Sc atom), hcp Mg and fcc Rh.", "Our list of phases has no other structure of this formula, so none was compared."], "structure": {"cell": {"a": 4.494, "c": 21.362}, "sites": [["Sc", "6c", 0, 0, 0.3805], ["Mg", "6c", 0, 0, 0.1299], ["Rh", "3a", 0, 0, 0], ["Rh", "6c", 0, 0, 0.2557]], "relaxed_in": "r²SCAN", "before_relaxation": {"source": "a calculated one from the Alexandria database", "space_group": "R-3m", "cell": {"a": 4.525, "c": 21.462}, "sites": [["Sc", "6c", 0, 0, 0.3806], ["Mg", "6c", 0, 0, 0.1297], ["Rh", "3a", 0, 0, 0], ["Rh", "6c", 0, 0, 0.2554]]}}, "values": {"formation_energy_eV_per_atom": -0.7, "energy_above_hull_meV_per_atom": 115, "cohesive_energy_eV_per_atom": 4.67, "band_gap_eV": 0.0, "states_at_fermi_level_per_eV_per_atom": 0.4, "unenhanced_sommerfeld_coefficient_mJ_per_K2_per_mol_of_atoms": 0.94, "density_g_per_cm3": 5.96, "volume_Å3_per_atom": 17.79, "magnetic_order": "none", "dimensions_of_bonding": 3, "is_polar": false, "nearest_neighbours_Å": {"Sc–Rh": 2.67, "Mg–Rh": 2.69}, "neighbours": {"Sc": "7 Rh (4 at 2.67 and 3 at 2.78 Å), 3 Mg at 3.14 Å and 3 Sc at 3.29 Å", "Mg": "5 Rh (1 at 2.69, 1 at 2.77 and 3 at 2.82 Å), 3 Mg at 3.03 Å and 3 Sc at 3.14 Å", "Rh1": "2 Mg at 2.77 Å, 6 Sc at 2.78 Å and 6 Rh at 3.08 Å", "Rh2": "4 Sc at 2.67 Å, 4 Mg (1 at 2.69 and 3 at 2.82 Å) and 3 Rh at 3.08 Å"}, "lowest_mixture_of_other_formulas": [{"formula": "Sc2MgRh3", "space_group": "P-3m1", "share_of_atoms": 0.587, "formation_energy_eV_per_atom": -0.94, "structure_is_by_analogy": true}, {"formula": "Sc5MgRh6", "space_group": "Immm", "share_of_atoms": 0.216, "formation_energy_eV_per_atom": -1.013, "structure_is_from": "Alexandria"}, {"formula": "Mg44Rh7", "space_group": "F-43m", "share_of_atoms": 0.197, "formation_energy_eV_per_atom": -0.228, "structure_is_from": "the Materials Project"}], "energy_above_that_mixture_meV_per_atom": 115}, "notes_on_the_results": {"notes": ["No lower state came from starting with parallel spins."]}, "run_times": {"relaxation_and_ground_state": ["The learned potential PET-MAD, first guess at the structure, which DFT may not use (7 atoms): 13 s on 4 vCPUs (AMD EPYC).", "r²SCAN single point, 5 runs (7 atoms): from 9 s (256 k-points, light settings) to 25 s (864 k-points) on 4 vCPUs (Intel Xeon), summing to 73 s.", "r²SCAN relaxation (7 atoms, 338 k-points, 6 steps): 17 s on 4 vCPUs (Intel Xeon).", "r²SCAN single point with band energies (7 atoms, 392 k-points, bands at 180 k-points): 22 s on 4 vCPUs (Intel Xeon).", "Together these used 8.3 vCPU-minutes."]}}